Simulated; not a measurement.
{"series": "The I1 stacking fault on (0 0 0 1) in hcp Co, by biaxial strain", "what_changes": "the biaxial strain", "about": "These values are gathered from the members' own records, and the series may have further members that aren't given here. A pair of members is compared in the methods that have both. The methods disagree on it if two put it in opposite orders, each by more than any stated margin, and it's otherwise too close to tell if one is within that margin. Signs are counted likewise. A percentage is null where the mean size is within the margin. Agreement between methods doesn't show that they're right.", "quantities": [{"quantity": "the fault's energy, in mJ/m²", "methods_and_checks": [{"for": ["−2% of biaxial strain", "+2% of biaxial strain"], "about": "The strain lies in the fault's plane, and the crystal is free along the normal. Against measured intrinsic faults in eight fcc metals, three of them from compilations, the median error was 7% (11 mJ/m²) in r²SCAN, 9% in PBEsol and 21% in RPBE. Other stackings weren't checked, nor any hcp metal but Co. The effect of strain or of carriers hasn't been checked against measurements."}, {"for": ["none"], "about": "Against measured intrinsic faults in eight fcc metals, three of them from compilations, the median error was 7% (11 mJ/m²) in r²SCAN, 9% in PBEsol and 21% in RPBE. Other stackings weren't checked, nor any hcp metal but Co."}], "members": [{"member": "−2% of biaxial strain"}, {"member": "none"}, {"member": "+2% of biaxial strain"}]}]}